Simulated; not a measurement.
{"what": "Decomposition of CH3CHCHCCH in the gas", "formula": "C5H6", "about": "The first step by which one uncharged molecule falls into two, in the gas, which competes with atomic layer deposition. Routes of several steps, chains of radicals, reactions between molecules and those on surfaces weren't searched, and any of them can be far faster. The molecule is a precursor, a co-reactant or a possible by-product of a cycle that deposits a conductor, and may never have been made. Formulas show which atoms are joined, and no multiple bonds.", "method": {"program": "The DFT code, in Gaussian basis sets, with all electrons and scalar relativity (X2C), but for the values that are marked as in plane waves.", "search": "The learned potential OrbMol-v2 searched each species' shapes, conformers and spins. It also ranked the breaking of every bond outside a ring, and the usual eliminations, in which an atom or group moves through a ring of up to six to another that then leaves. It sought the saddles of up to six with low products. DFT followed the loss of each ligand from a metal, and what the potential found likeliest of the rest. Retro-ene steps, those that break two bonds of a ring, and most within one alkyl group weren't searched.", "structures": "The lowest few forms of each low spin, and the saddles, were relaxed in PBE0-D3(BJ), which also gave the harmonic vibrations. That used x2c-TZVPPall on C and H, and the energies' basis on other atoms.", "energies": "Single points on those structures, each with a search for lower electronic states, in x2c-TZVPPall (quadruple zeta from K on) with added diffuse functions, and with no counterpoise correction. Open shells are unrestricted, and so is a singlet where that lowers it. Each species has the spin that is lowest in ωB97M-V, which is the main method, and a saddle has the molecule's. ωB97M(2) is a double hybrid, which can fail badly for a partly filled d shell.", "CCSD(T)": "On restricted Hartree–Fock orbitals, in x2c-TZVPPall, plus MP2's change on going to x2c-QZVPPall with added diffuse functions. Hf to Hg instead have cc-pwCVTZ-PP and cc-pwCVQZ-PP, with core potentials. The valence is correlated, with any shells just under it. It isn't extrapolated to a complete basis.", "plane_waves": "Four functionals that are used on metals' surfaces are shown for comparison, and enter no rate. They are PAW single points on the same structures and spins, with 10 Å or more between periodic images, and cutoffs centred on 510 or 570 eV. RPBE has no dispersion, and optB88-vdW is close kin to rev-vdW-DF2, so their agreement shows little.", "thermal_terms": "An ideal gas of rigid rotors with unscaled harmonic vibrations, in one conformer. The entropy of modes under about 100 cm⁻¹ is damped by Grimme's formula. All the methods share these terms, and the spin–orbit shift.", "charges_and_bond_orders": "Intrinsic charges come from the DFT code's own form of intrinsic atomic orbitals, and bond orders are Wiberg–Mayer indices in similar orbitals.", "rates": "A channel with a saddle has transition-state theory's rate, with no tunnelling. One without is a rough ceiling, as no path was calculated: the equilibrium constant, times the rate at which its products would rejoin at every collision of hard spheres 5 Å across. That ceiling and kT/h cap every channel. A barrier to rejoining, a change of spin or the need to line up can make the real rate lower by powers of ten. Each is then slowed to 100 Pa of N2 by Lindemann and Hinshelwood's formula, with strong collisions and harmonic states. They're forward rates alone, and an error of 10 kJ/mol changes one 8-fold at 300 °C. The shared entropies' error can be tenfold too, and isn't in the spread."}, "check_against_measurements": "On 36 measured main-group bond enthalpies (nearly all to H, halogens or alkyls, and none of them to Ga or In), ωB97M-V is off by a mean of 10 kJ/mol (3.1%), and passes the marks that were set beforehand. Against 5 measured rates of silanes' and aluminium alkyls' eliminations at high pressure, the rates were off by a mean factor of 18.1 in ωB97M-V, 19.8 in PBE0-D3(BJ) and 86.0 in r²SCAN-D4. As free-energy barriers, in ωB97M-V, 8 differences between them of over 0.2 eV (0.68 on average) were 29% off, and 100% had the right sign. So ωB97M-V missed our pass mark (tenfold, with differences under 50% off and 85% right in sign). No transition metal's rate was checked, nor the slowing at low pressure.", "searched": {"starts_of_the_molecule": 32, "channels_ranked_by_the_learned_potential": 10, "saddles_sought": 2, "saddles_that_it_found": 0}, "doubts": ["A molecule with a ring or a multiple bond often falls apart fastest by a shift of hydrogen, a retro-ene step or its ring's opening, which the total lacks.", "Some of these results are doubtful; see the notes after them."], "channels": [{"reaction": "CH3CHCHCCH → CH2CHCHCCH + H", "how": "a covalent bond breaks", "products_less_the_molecule": {"enthalpy_at_298_K_kJ_per_mol": {"ωB97M-V": 347.2, "PBE0-D3(BJ)": 329.9, "r²SCAN-D4": 319.7, "ωB97M(2)": 352.5, "CCSD(T)": 350.7}, "agreement": "They agree on its sign, and span 33 kJ/mol, or 9% of ωB97M-V's.", "the_same_in_plane_waves": {"rev-vdW-DF2": 335.7, "r²SCAN+rVV10": 320.0, "optB88-vdW": 332.0, "RPBE": 314.1}, "PBE0-D3(BJ)_entropy_at_298_K_and_1_bar_J_per_mol_K": 114}, "ceiling_on_the_forward_rate_at_300_°C": {"log10_per_s_in_100_Pa_of_N2": {"ωB97M-V": -15.0, "PBE0-D3(BJ)": -13.4, "r²SCAN-D4": -12.5, "ωB97M(2)": -15.5, "CCSD(T)": -15.3}, "in_ωB97M-V": {"at_high_pressure": {"log10_per_s": -15.0, "Arrhenius_energy_kJ_per_mol": 350, "log10_of_the_prefactor_per_s": 16.9}, "log10_of_the_share_of_10_Pa_of_this_reactant_that_this_step_alone_would_split_at_equilibrium": -10.8}}}, {"reaction": "CH3CHCHCCH → CH3CHCCCH + H", "how": "a covalent bond breaks", "products_less_the_molecule": {"enthalpy_at_298_K_kJ_per_mol": {"ωB97M-V": 425.2, "PBE0-D3(BJ)": 400.5, "r²SCAN-D4": 386.6, "ωB97M(2)": 432.4, "CCSD(T)": 429.2}, "agreement": "They agree on its sign, and span 46 kJ/mol, or 11% of ωB97M-V's.", "the_same_in_plane_waves": {"rev-vdW-DF2": 400.3, "r²SCAN+rVV10": 387.2, "optB88-vdW": 397.2, "RPBE": 375.3}, "PBE0-D3(BJ)_entropy_at_298_K_and_1_bar_J_per_mol_K": 131}, "ceiling_on_the_forward_rate_at_300_°C": {"log10_per_s_in_100_Pa_of_N2": {"ωB97M-V": -21.3, "PBE0-D3(BJ)": -19.1, "r²SCAN-D4": -17.8, "ωB97M(2)": -22.0, "CCSD(T)": -21.7}, "in_ωB97M-V": {"at_high_pressure": {"log10_per_s": -21.3, "Arrhenius_energy_kJ_per_mol": 426, "log10_of_the_prefactor_per_s": 17.5}, "log10_of_the_share_of_10_Pa_of_this_reactant_that_this_step_alone_would_split_at_equilibrium": -13.9}}}, {"reaction": "CH3CHCHCCH → CH3CCCCH + H2", "how": "an elimination", "products_less_the_molecule": {"enthalpy_at_298_K_kJ_per_mol": {"ωB97M-V": 168.6, "PBE0-D3(BJ)": 175.6, "r²SCAN-D4": 159.8, "ωB97M(2)": 162.7, "CCSD(T)": 161.4}, "agreement": "They agree on its sign, and span 16 kJ/mol, or 9% of ωB97M-V's.", "the_same_in_plane_waves": {"rev-vdW-DF2": 147.1, "r²SCAN+rVV10": 161.0, "optB88-vdW": 143.8, "RPBE": 135.8}, "PBE0-D3(BJ)_entropy_at_298_K_and_1_bar_J_per_mol_K": 113}, "saddle": "In 48 tries the learned potential found no saddle that joins these, which doesn't show that there is none. It has no rate."}, {"reaction": "CH3CHCHCCH → CH2CCHCCH + H2", "how": "an elimination", "products_less_the_molecule": {"enthalpy_at_298_K_kJ_per_mol": {"ωB97M-V": 183.3, "PBE0-D3(BJ)": 194.8, "r²SCAN-D4": 181.3, "ωB97M(2)": 187.9, "CCSD(T)": 183.8}, "agreement": "They agree on its sign, and span 13 kJ/mol, or 7% of ωB97M-V's.", "the_same_in_plane_waves": {"rev-vdW-DF2": 165.5, "r²SCAN+rVV10": 182.6, "optB88-vdW": 162.5, "RPBE": 156.3}, "PBE0-D3(BJ)_entropy_at_298_K_and_1_bar_J_per_mol_K": 121}, "saddle": "In 48 tries the learned potential found no saddle that joins these, which doesn't show that there is none. It has no rate."}], "these_channels_together": {"conditions": "10 Pa of the vapour in 100 Pa of N2. In ωB97M-V at 300 °C the fastest is CH3CHCHCCH → CH2CHCHCCH + H, which has only a ceiling. It's for single molecules, with no oligomer counted.", "fastest_of_them_at_300_°C": "the same in every method", "log10_of_the_ceiling_on_the_forward_rate_per_s": {"100 °C": {"ωB97M-V": -32.0, "PBE0-D3(BJ)": -29.6, "r²SCAN-D4": -28.1, "ωB97M(2)": -32.7, "CCSD(T)": -32.5}, "200 °C": {"ωB97M-V": -21.7, "PBE0-D3(BJ)": -19.8, "r²SCAN-D4": -18.7, "ωB97M(2)": -22.3, "CCSD(T)": -22.1}, "300 °C": {"ωB97M-V": -15.0, "PBE0-D3(BJ)": -13.4, "r²SCAN-D4": -12.5, "ωB97M(2)": -15.5, "CCSD(T)": -15.3}, "400 °C": {"ωB97M-V": -10.2, "PBE0-D3(BJ)": -8.9, "r²SCAN-D4": -8.1, "ωB97M(2)": -10.6, "CCSD(T)": -10.5}}, "spread_across_methods_in_powers_of_ten": {"100 °C": 4.6, "200 °C": 3.6, "300 °C": 3.0, "400 °C": 2.5}, "°C_at_which_the_ceiling_on_the_forward_rate_reaches_0.01_per_s": {"ωB97M-V": 690, "PBE0-D3(BJ)": 645, "r²SCAN-D4": 615, "ωB97M(2)": 705, "CCSD(T)": 700}, "°C_at_which_CH3CHCHCCH → CH2CHCHCCH + H_alone_would_split_1%_of_10_Pa_of_its_reactant_at_equilibrium": {"ωB97M-V": "over 800", "PBE0-D3(BJ)": "over 800", "r²SCAN-D4": "over 800", "ωB97M(2)": "over 800", "CCSD(T)": "over 800"}}, "species": [{"species": "CH3CHCHCCH", "spin_in_ωB97M-V": "singlet", "in_PBE0-D3(BJ)": {"bond_lengths_Å": {"C–H": [1.06, 1.08, 1.09], "C–C": [1.2, 1.34, 1.42, 1.48]}, "dipole_moment_D": 0.92, "highest_filled_level_eV": -6.86, "orbital_gap_eV": 6.12, "zero_point_energy_kJ_per_mol": 235.4, "entropy_at_298_K_J_per_mol_K": 311, "atoms_Å": "C 0.000 0.000 0.000; H 0.896 -0.573 0.012; C -1.012 0.651 -0.014; C -2.223 1.387 -0.027; H -3.136 0.809 0.066; C -2.298 2.717 -0.144; H -3.287 3.163 -0.139; C -1.143 3.639 -0.281; H -0.197 3.099 -0.275; H -1.214 4.211 -1.210; H -1.134 4.369 0.534"}}, {"species": "CH2CHCHCCH", "spin_in_ωB97M-V": "doublet", "in_PBE0-D3(BJ)": {"bond_lengths_Å": {"C–H": [1.06, 1.08, 1.09], "C–C": [1.21, 1.36, 1.39, 1.4]}, "atoms_Å": "C 0.000 0.000 0.000; H 0.644 0.367 -0.763; C -0.733 -0.417 0.871; C -1.577 -0.902 1.859; H -2.282 -1.680 1.582; C -1.565 -0.441 3.185; H -0.850 0.337 3.431; C -2.390 -0.913 4.158; H -3.116 -1.689 3.949; H -2.346 -0.528 5.168"}}, {"species": "H", "spin_in_ωB97M-V": "doublet"}, {"species": "CH3CHCCCH", "spin_in_ωB97M-V": "doublet", "in_PBE0-D3(BJ)": {"bond_lengths_Å": {"C–H": [1.06, 1.09], "C–C": [1.23, 1.3, 1.31, 1.5]}, "atoms_Å": "C 0.000 0.000 0.000; H 0.365 0.940 -0.335; C -0.416 -1.089 0.392; C -0.868 -2.253 0.806; C -1.290 -3.413 1.230; H -0.619 -4.018 1.843; C -2.637 -4.003 0.947; H -3.171 -4.201 1.880; H -3.242 -3.339 0.332; H -2.532 -4.961 0.431"}}, {"species": "CH3CCCCH", "spin_in_ωB97M-V": "singlet", "in_PBE0-D3(BJ)": {"bond_lengths_Å": {"C–H": [1.06, 1.09], "C–C": [1.21, 1.36, 1.45]}, "atoms_Å": "C 0.000 0.000 0.000; H -0.071 0.989 -0.383; C 0.080 -1.122 0.434; C 0.171 -2.390 0.924; C 0.252 -3.514 1.358; C 0.348 -4.858 1.878; H -0.565 -5.421 1.672; H 0.502 -4.847 2.960; H 1.185 -5.392 1.423"}}, {"species": "H2", "spin_in_ωB97M-V": "singlet", "in_PBE0-D3(BJ)": {"bond_lengths_Å": {"H–H": [0.74]}, "atoms_Å": "H 0.000 0.000 0.000; H -0.017 0.678 -0.309"}}, {"species": "CH2CCHCCH", "spin_in_ωB97M-V": "singlet", "in_PBE0-D3(BJ)": {"bond_lengths_Å": {"C–H": [1.06, 1.08, 1.09], "C–C": [1.2, 1.29, 1.31, 1.42]}, "atoms_Å": "C 0.000 0.000 0.000; H 0.356 0.836 -0.552; C -0.405 -0.938 0.633; C -0.872 -2.073 1.344; H -0.808 -3.037 0.846; C -1.370 -2.021 2.554; C -1.865 -1.987 3.751; H -1.230 -2.097 4.624; H -2.927 -1.842 3.915"}}], "relaxed_again_in_plane_waves": {"method": "From the same search, relaxed in rev-vdW-DF2 with the spin held, and with vibrations by finite differences. Its entropy is harmonic, at 1 bar, with softer modes raised to 50 cm⁻¹.", "species": [{"species": "CH3CHCHCCH", "in_rev-vdW-DF2": {"spin": "singlet", "entropy_at_298_K_J_per_mol_K": 315, "wavenumbers_cm⁻¹_(imaginary_as_negative)": "131 151 263 360 486 576 620 646 718 892 946 953 1021 1090 1224 1350 1384 1430 1430 1623 2125 2932 2973 3030 3050 3069 3385"}}]}, "notes_on_the_results": {"doubts": ["The total lacks CH3CHCHCCH → CH3CCCCH + H2, which has no rate but may be faster.", "The total lacks CH3CHCHCCH → CH2CCHCCH + H2, which has no rate but may be faster."]}, "run_times": ["search over shapes, conformers and spins, with the learned potential OrbMol-v2, 6 runs (2 to 11 atoms): 13 to 38 s each on 4 vCPUs (AMD EPYC, Intel Xeon).", "rev-vdW-DF2 relaxations and vibrations in plane waves, in the DFT code (11 atoms): 750 s on 8 vCPUs (AMD EPYC).", "single points in four functionals in plane waves, in the DFT code, 8 runs (1 to 11 atoms): 44 to 216 s each on 8 vCPUs (AMD EPYC).", "PBE0-D3(BJ) relaxations and vibrations, in the DFT code, 7 runs (1 to 11 atoms): 3 to 80 s each on 4 vCPUs (AMD EPYC).", "single points in four functionals, with PBE0's charges and bond orders, in the DFT code, 7 runs (1 to 11 atoms): 4 to 69 s each on 4 vCPUs (AMD EPYC).", "survey of the ways to fall apart, with the learned potential OrbMol-v2 (11 atoms): 31 s on 4 vCPUs (AMD EPYC).", "CCSD(T) in a triple-zeta basis, and MP2 in a quadruple-zeta one, in the DFT code, 5 runs (9 to 11 atoms): 13 to 132 s each on 8 vCPUs (AMD EPYC).", "CCSD(T) in a triple-zeta basis, and MP2 in a quadruple-zeta one, in the DFT code, 2 runs (1 to 2 atoms): 2 to 3 s each on 4 vCPUs (AMD EPYC).", "search for a saddle point, with the learned potential OrbMol-v2, 2 runs (11 atoms): 200 to 263 s each on 4 vCPUs (AMD EPYC)."]}